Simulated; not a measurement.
{"material": "amorphous SiO₂/largely crystalline HfO₂ with an oxide layer of La, at 10.9×10¹⁴ cations/cm²", "family": "thinner and thicker dipole layers between amorphous silica and largely crystalline hafnia", "design": {"dopant": "La", "codopant": null, "share": 50, "cations": 12}, "added_cations_1e14_per_cm2": {"La": 10.88}, "method": "Learned potentials made this structure. NEP89 quenched the two films, and PET-MAD relaxed them, and then, with every mass set to 25 u, melted the middle of the stack at 5000 K, held it at 3200 K for 4.5 ps, cooled it to 1400 K in 9 ps and then to 100 K, and relaxed it. r²SCAN at 500 eV (PAW, Γ point, dipole correction) then relaxed it for up to 12 steps, towards 0.12 eV/Å. Atoms tagged 0 stayed where the potentials put them, and those tagged 2 moved as one body. The undoped stacks' and crystalline oxides' values were calculated beforehand in the DFT code, with the same PAW files. A threshold shift is the vacuum step of a blank, which is the same stack with a layer of HfO₂, less this stack's. The blank's layer has as many cations as this one. What HSE06 adds to the blank is taken from a blank with eight. No cell was tested for whether bonds still join the silica to the hafnia.", "check_against_measurements": "At this dose the method failed its check. With La, Al and Y, mean shifts from the blank were 0.37 V off, where predicting no shift gives 0.29, though the three came out in the measured order. From the stack with no layer, which wasn't the check's zero, they were 0.20 V off. The measured values were interpolated or scaled from other doses, and the other elements and quantities are unchecked at this one. Measured with La alone, in other stacks: −55 mV for each 10¹⁴/cm² (Suarez-Segovia et al., IEEE Electron Device Letters), and −0.35 V from a cap of unknown dose (Sato et al., VLSI Symposium 2008).", "limits": "There is no silicon channel, gate metal or fixed charge, and the layer was put at the interface by hand. The potentials have no explicit long-range electrostatics. PET-MAD's energies favour large dipoles more than r²SCAN's do, so it probably exaggerates differences between layers. The slab's free faces can set its gap. The melt's height is fixed by an assumed volume for each oxide, which the added thickness mostly repeats.", "note": "This is one small glass. Its step scatters from glass to glass by 0.6 to 1.2 V, depending on the layer, so only the mean of many is a prediction. A state's shares are as the DFT code divides it among the atoms, and another division would give other shares.", "zero_of_the_shifts": "The blank only adds HfO₂ to HfO₂, which should shift nothing, yet its vacuum step lies 0.41 ± 0.05 V from that of the stack with no layer, for an unknown cause. So the zero of these shifts is unsure by about that much, and those from the blank were mostly more negative than the measured ones.", "threshold_shift_of_all_cells_V": {"mean": -0.911, "standard_error": 0.063, "cells": 128, "mean_from_the_stack_with_no_layer": -0.501}, "r2SCAN": {"vacuum_step_hafnia_less_silica_eV": 0.147, "slab_gap_eV": 3.902, "highest_filled_state_shares": {"O": 0.95, "Si": 0.0, "Hf": 0.04, "La": 0.0}, "lowest_empty_state_shares": {"O": 0.5, "Si": 0.11, "Hf": 0.01, "La": 0.38}, "threshold_shift_V": -1.861, "largest_force_left_eV_per_angstrom": 0.722, "dopants": {"La": {"effective_coordination_number": 5.07, "oxygen_bond_angstrom": 2.391, "share_of_its_oxygens_on_Si": 0.4, "share_of_its_oxygens_on_Hf": 0.58}}, "Si_O_Si_bridges": 41, "oxygens_on_one_Si": 14, "O_O_bonds": 0}, "structure_from_the_learned_potentials": {"cell_angstrom": [10.5, 10.5, 31.0], "elements": "O Si Si O O Si Si O O Si O O O O O O Si Si O O O O O Si O O O O O Si O O Si Si Si O O O O O Si O Si O O Si O Si O O O O O O Si Si Si O Si O Si O O O O O Si Si Si O O O O O O O Hf O O Hf Hf O Hf O Hf O O Hf O O O Hf O O Hf O Hf O O Hf O O O O Hf O O O Hf Hf O O O Hf O Hf O Hf O O O Hf O Hf O Hf O O O Hf O O Hf O O Hf O Hf O O O Hf O O O O O La O O La O O La O La La La La O O O O La La O O La O La O La O O", "tags": "011101101001001000001100111100000101100011010011010001100011010011011000122121121211212112122221111211222212211222212111211221121211122122112122111111111111111111111111111111", "positions_angstrom": [[3.617, 1.126, 7.411], [0.208, 1.543, 11.843], [7.457, 0.544, 11.655], [7.924, 0.767, 10.144], [2.63, 7.328, 5.584], [6.052, 6.019, 12.516], [3.106, 2.11, 11.532], [6.095, 4.151, 5.821], [6.34, 7.894, 16.302], [1.507, 3.139, 6.207], [9.418, 0.23, 6.038], [1.714, 8.013, 10.023], [2.141, 4.634, 5.968], [0.182, 6.115, 6.03], [6.022, 2.956, 10.212], [10.441, 2.784, 5.874], [6.279, 2.517, 6.011], [1.749, 6.162, 6.36], [7.219, 9.412, 6.889], [8.988, 1.961, 7.961], [3.608, 0.641, 12.079], [8.422, 10.112, 12.59], [2.459, 2.173, 5.31], [8.832, 9.543, 6.99], [1.923, 0.533, 15.34], [4.228, 8.748, 10.851], [10.192, 8.11, 11.97], [2.825, 6.764, 15.303], [9.32, 8.074, 6.594], [2.61, 7.685, 8.68], [4.846, 8.746, 6.351], [6.202, 2.205, 7.61], [6.778, 5.261, 6.811], [9.925, 9.473, 12.849], [9.443, 6.507, 6.966], [10.382, 1.452, 10.187], [8.512, 3.76, 10.591], [1.699, 2.822, 7.802], [9.465, 6.393, 8.597], [7.808, 2.2, 5.559], [2.826, 6.089, 16.776], [5.836, 6.656, 11.017], [3.26, 8.761, 6.127], [0.822, 5.759, 11.238], [5.09, 1.649, 5.294], [9.194, 1.832, 6.336], [2.92, 1.752, 9.933], [4.601, 9.853, 12.0], [9.324, 9.931, 8.489], [7.024, 6.788, 13.557], [3.969, 6.852, 8.993], [2.619, 8.9, 7.605], [6.53, 4.688, 8.311], [3.786, 3.417, 12.106], [7.143, 3.367, 11.301], [3.077, 2.262, 8.438], [6.088, 8.315, 7.257], [6.265, 6.781, 6.767], [1.093, 7.365, 11.409], [1.547, 2.431, 11.964], [3.602, 1.123, 5.78], [6.744, 4.524, 12.356], [8.343, 5.433, 6.467], [1.749, 6.509, 7.967], [7.144, 2.021, 12.293], [0.553, 0.006, 12.3], [5.746, 3.326, 8.688], [9.21, 0.891, 9.198], [5.05, 7.625, 9.998], [5.972, 8.356, 8.89], [3.092, 10.142, 5.277], [4.138, 3.494, 8.538], [3.734, 1.79, 18.394], [0.341, 7.817, 23.7], [0.39, 9.568, 25.654], [6.988, 6.089, 22.054], [1.756, 9.567, 24.179], [9.364, 7.807, 19.637], [1.558, 6.333, 17.756], [7.004, 2.56, 24.198], [10.487, 7.669, 21.508], [5.593, 0.815, 23.709], [0.048, 0.3, 16.222], [6.895, 2.568, 22.158], [9.596, 4.311, 25.29], [2.978, 4.496, 16.534], [8.448, 9.564, 25.72], [0.164, 4.119, 21.164], [1.461, 9.17, 16.961], [8.116, 4.31, 23.911], [1.095, 1.425, 17.554], [7.004, 6.061, 24.198], [3.191, 9.565, 25.714], [8.45, 6.064, 25.72], [1.755, 2.566, 24.177], [6.55, 9.576, 21.917], [5.741, 7.637, 21.535], [3.867, 8.109, 21.208], [9.935, 4.264, 19.132], [7.008, 9.562, 24.193], [9.507, 9.67, 21.421], [6.685, 1.112, 19.877], [5.634, 2.56, 25.67], [5.589, 4.31, 23.711], [1.754, 6.067, 24.179], [2.87, 7.817, 23.895], [9.568, 5.838, 21.268], [8.119, 7.812, 23.906], [9.594, 7.813, 25.289], [6.043, 4.29, 21.417], [1.454, 9.492, 22.141], [5.59, 7.806, 23.711], [8.449, 2.56, 25.723], [9.597, 0.814, 25.288], [5.635, 6.059, 25.67], [0.204, 8.001, 18.064], [0.339, 4.316, 23.698], [5.745, 1.003, 21.605], [1.451, 0.671, 20.078], [6.378, 10.218, 17.661], [0.392, 2.566, 25.655], [2.848, 2.24, 20.321], [9.544, 1.98, 16.03], [4.338, 4.314, 25.292], [5.634, 9.563, 25.661], [2.686, 9.522, 20.566], [1.488, 6.143, 21.938], [2.873, 0.814, 23.893], [9.629, 2.422, 21.215], [4.338, 7.813, 25.292], [6.679, 4.126, 19.524], [3.87, 0.521, 21.14], [0.142, 0.799, 21.658], [2.869, 4.319, 23.896], [0.39, 6.064, 25.656], [5.214, 8.57, 17.872], [0.344, 0.82, 23.698], [4.339, 0.813, 25.29], [6.522, 1.781, 15.68], [1.624, 2.511, 22.016], [8.121, 0.813, 23.903], [2.807, 0.306, 17.296], [3.192, 2.566, 25.706], [3.192, 6.067, 25.711], [9.646, 2.198, 12.788], [9.517, 9.677, 17.578], [4.673, 9.276, 13.495], [9.191, 6.511, 14.917], [4.793, 5.8, 20.983], [6.31, 7.975, 19.525], [5.597, 5.934, 15.508], [3.536, 9.442, 18.69], [4.206, 9.743, 16.199], [6.319, 10.072, 15.226], [7.615, 4.921, 15.718], [8.05, 9.787, 19.519], [6.028, 2.196, 18.031], [2.54, 8.976, 14.488], [2.362, 5.033, 13.314], [2.103, 7.411, 12.667], [1.31, 8.031, 19.909], [6.083, 10.275, 11.576], [1.861, 3.94, 19.842], [2.85, 6.108, 20.039], [8.253, 2.995, 14.509], [0.147, 4.825, 14.798], [10.099, 9.262, 14.455], [8.289, 5.772, 19.134], [4.653, 5.811, 13.312], [0.658, 3.716, 17.23], [4.57, 2.924, 21.04], [10.266, 4.579, 9.571], [9.487, 6.732, 17.145], [4.16, 6.69, 17.576]]}, "structure_after_r2SCAN": {"cell_angstrom": [10.5, 10.5, 31.0], "elements": "O Si Si O O Si Si O O Si O O O O O O Si Si O O O O O Si O O O O O Si O O Si Si Si O O O O O Si O Si O O Si O Si O O O O O O Si Si Si O Si O Si O O O O O Si Si Si O O O O O O O Hf O O Hf Hf O Hf O Hf O O Hf O O O Hf O O Hf O Hf O O Hf O O O O Hf O O O Hf Hf O O O Hf O Hf O Hf O O O Hf O Hf O Hf O O O Hf O O Hf O O Hf O Hf O O O Hf O O O O O La O O La O O La O La La La La O O O O La La O O La O La O La O O", "tags": "011101101001001000001100111100000101100011010011010001100011010011011000122121121211212112122221111211222212211222212111211221121211122122112122111111111111111111111111111111", "positions_angstrom": [[3.617, 1.126, 7.411], [0.331, 1.167, 11.62], [7.59, 0.595, 11.628], [8.139, 0.99, 10.182], [2.63, 7.328, 5.584], [6.083, 6.124, 12.462], [3.17, 1.955, 11.536], [6.095, 4.151, 5.821], [6.837, 6.872, 16.087], [1.507, 3.139, 6.207], [9.418, 0.23, 6.038], [1.698, 7.979, 10.01], [2.141, 4.634, 5.968], [0.182, 6.115, 6.03], [6.026, 2.926, 10.203], [10.441, 2.784, 5.874], [6.279, 2.517, 6.011], [1.749, 6.162, 6.36], [7.219, 9.412, 6.889], [8.988, 1.961, 7.961], [3.797, 0.547, 12.05], [8.343, 9.885, 12.477], [2.459, 2.173, 5.31], [8.832, 9.543, 6.99], [2.324, -0.37, 15.087], [4.29, 8.708, 10.873], [10.047, 7.81, 11.791], [2.468, 6.181, 15.114], [9.32, 8.074, 6.594], [2.61, 7.685, 8.68], [4.846, 8.746, 6.351], [6.202, 2.205, 7.61], [6.778, 5.261, 6.811], [9.842, 9.164, 12.693], [9.443, 6.507, 6.966], [10.673, 1.297, 9.956], [8.362, 3.911, 10.906], [1.699, 2.822, 7.802], [9.465, 6.393, 8.597], [7.808, 2.2, 5.559], [2.991, 5.38, 16.408], [5.923, 6.608, 10.908], [3.26, 8.761, 6.127], [0.785, 5.568, 10.959], [5.09, 1.649, 5.294], [9.194, 1.832, 6.336], [2.972, 1.7, 9.922], [4.9, 9.885, 11.843], [9.324, 9.931, 8.489], [7.315, 6.742, 13.308], [3.969, 6.852, 8.993], [2.619, 8.9, 7.605], [6.53, 4.688, 8.311], [3.744, 3.32, 12.082], [6.967, 3.36, 11.461], [3.077, 2.262, 8.438], [6.088, 8.315, 7.257], [6.265, 6.781, 6.767], [0.993, 7.155, 11.258], [1.604, 2.041, 12.054], [3.602, 1.123, 5.78], [6.334, 4.448, 12.483], [8.343, 5.433, 6.467], [1.749, 6.509, 7.967], [7.047, 1.972, 12.384], [0.519, -0.383, 12.077], [5.746, 3.326, 8.688], [9.324, 0.886, 9.155], [5.07, 7.595, 9.977], [5.972, 8.356, 8.89], [3.092, 10.142, 5.277], [4.138, 3.494, 8.538], [4.24, 0.942, 18.072], [0.958, 6.868, 23.396], [1.006, 8.619, 25.351], [7.577, 5.144, 21.652], [2.372, 8.617, 23.876], [9.907, 6.918, 19.449], [1.911, 5.343, 17.614], [7.621, 1.61, 23.895], [11.078, 6.785, 21.25], [6.21, -0.135, 23.406], [0.503, -0.489, 16.054], [7.437, 1.659, 21.866], [10.213, 3.362, 24.987], [3.278, 3.884, 15.862], [9.065, 8.615, 25.416], [0.747, 3.237, 20.974], [1.886, 8.381, 16.81], [8.732, 3.36, 23.608], [1.637, 0.56, 17.371], [7.621, 5.112, 23.894], [3.808, 8.615, 25.411], [9.067, 5.115, 25.416], [2.372, 1.616, 23.874], [7.093, 8.623, 21.596], [6.248, 6.679, 21.27], [4.433, 7.189, 20.771], [10.374, 3.293, 18.997], [7.624, 8.612, 23.89], [10.068, 8.769, 21.182], [7.284, 0.223, 19.639], [6.251, 1.611, 25.367], [6.206, 3.36, 23.408], [2.371, 5.117, 23.876], [3.487, 6.868, 23.592], [10.165, 4.954, 21.077], [8.736, 6.862, 23.603], [10.211, 6.864, 24.986], [6.52, 3.361, 21.164], [2.034, 8.539, 21.846], [6.207, 6.856, 23.408], [9.066, 1.61, 25.42], [10.213, -0.136, 24.985], [6.252, 5.109, 25.367], [0.651, 7.143, 17.835], [0.956, 3.366, 23.395], [6.28, 0.086, 21.321], [1.987, -0.244, 19.793], [6.888, 9.266, 17.448], [1.008, 1.617, 25.352], [3.396, 1.299, 20.02], [10.186, 1.329, 15.887], [4.954, 3.365, 24.988], [6.25, 8.613, 25.357], [3.215, 8.606, 20.234], [2.086, 5.178, 21.636], [3.49, -0.135, 23.59], [10.204, 1.548, 21.114], [4.954, 6.864, 24.988], [7.04, 3.338, 19.209], [4.422, -0.42, 20.814], [0.701, -0.109, 21.38], [3.485, 3.369, 23.592], [1.007, 5.115, 25.353], [5.723, 7.661, 17.574], [0.96, -0.13, 23.394], [4.956, -0.136, 24.987], [7.196, 0.907, 15.526], [2.238, 1.587, 21.728], [8.738, -0.137, 23.6], [3.318, -0.597, 17.0], [3.809, 1.616, 25.403], [3.809, 5.118, 25.408], [9.513, 1.703, 12.294], [9.955, 8.832, 17.372], [5.252, 9.236, 13.257], [9.224, 6.031, 14.786], [5.168, 4.843, 21.082], [6.805, 6.928, 19.223], [5.758, 5.019, 15.181], [4.063, 8.585, 18.382], [4.758, 8.852, 15.926], [6.958, 9.183, 14.952], [7.801, 4.238, 15.368], [8.494, 8.81, 19.312], [6.566, 1.276, 17.783], [3.23, 8.23, 14.139], [2.178, 4.694, 13.184], [1.938, 7.11, 12.551], [1.86, 7.107, 19.613], [6.222, 10.4, 11.143], [2.395, 3.014, 19.521], [3.427, 5.189, 19.753], [8.815, 2.382, 14.431], [0.032, 4.269, 14.188], [9.919, 8.949, 14.306], [8.765, 4.911, 19.033], [4.684, 6.22, 13.318], [1.184, 2.788, 17.241], [5.123, 1.948, 20.739], [9.986, 4.446, 9.546], [9.865, 5.906, 16.964], [4.407, 5.941, 17.073]]}, "run_times": ["melt and quench of 2 cells with the learned potential PET-MAD, 64 runs (174 atoms): 2,395 to 6,739 s each on 4 vCPUs (AMD EPYC, Intel Xeon).", "r²SCAN relaxation, 128 runs (174 atoms): 139 to 1,175 s each on 16 vCPUs (AMD EPYC, Intel Xeon).", "HSE06 single point, 4 runs (174 atoms): 492 to 1,382 s each on 16 vCPUs (AMD EPYC, Intel Xeon)."]}